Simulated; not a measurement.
{"formula": "VPdPt", "space_group": "Cmcm", "property": "magnetic moments under pressure", "method": {"name": "r²SCAN, from cells of slightly less and more volume with the shape and atoms relaxed, at 0 K", "program": "dft", "known_error": "In our tests of r²SCAN on three strongly magnetic metals, the net moment's fall with pressure was within 12% of the measured one in two of them, but three times too small in YFe₂, and in 29 crystals whose d ln m/d ln V was 1 or more, another meta-GGA found no magnetic order in half, and typically differed by a factor of two in the rest."}, "notes": ["r²SCAN can give V, Cr or Mn moments that are too large, or that the real metal lacks, and may then make it far too soft. In one test, on ten metals in which a third or more of the atoms were of those elements and had at least 1 μB, three bulk moduli were 24 to 43% below the measured ones, and the rest within 18%.", "The values leave out spin–orbit coupling.", "The remaining notes are on the crystal's structure and ground state.", "r²SCAN can give a metal moments that are too large, or that the real one lacks, and can choose the wrong order."], "caution": "The crystal's structure or ground state is in some doubt; see the notes after the results.", "values": {"log_moment_slope_with_log_volume": 2.07, "hydrostatic_bulk_modulus_GPa": 204}, "structure": {"cell": {"a": 2.73, "b": 14.414, "c": 4.428}, "sites": [["V", "4c", 0, 0.0554, 0.25], ["Pd", "4c", 0, 0.7184, 0.25], ["Pt", "4c", 0, 0.3957, 0.25]], "relaxed_in": "r²SCAN", "starting_structure": "a calculated one from the Alexandria database"}, "ground_state": {"method": "r²SCAN", "program": "dft", "energy_above_hull_meV_per_atom": 17, "magnetic_order": "antiferromagnetic"}, "notes_on_the_results": {"notes": ["With 2% less and more volume (steps of 0.02 in ln V), and the shape and atoms relaxed, in the same magnetic order, the pressure changes by +4.30 and −3.85 GPa, which is a bulk modulus of 204 GPa. Each 1% of volume changes a by 0.32%, b by 0.36% and c by 0.32%.", "The integral of the spin density's size, which is 0.54 μB per atom, changes by −4.13% when squeezed and by +4.15% when stretched, so d ln m/d ln V is 2.07.", "The remaining notes are on the crystal's structure and ground state.", "The crystal lies 17 meV per atom above another structure of this formula, one from our own calculations in space group Cmcm too but with its atoms arranged differently.", "A non-collinear magnetic order, of which none was calculated, is likely to be lower."]}, "run_times": {"this_property": ["r²SCAN relaxation in a fixed cell, 11 runs (12 atoms, 540 k-points, spin-polarised): from 43 s (1 step) to 80 s (4 steps) on 16 vCPUs (AMD EPYC), summing to 11 min."]}}